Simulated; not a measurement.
{"formula": "Ti3MoN4", "space_group": "Pm-3m", "property": "surface energy and work function", "of": {"face": "(2 1 0)", "terminations": ["TiMoN2, with Ti2N2 at 0.95 Å beneath it as cut", "Ti2N2, with TiMoN2 at 0.95 Å beneath it as cut"]}, "method": {"name": "r²SCAN on a slab", "program": "dft", "known_error": "In our r²SCAN tests, work functions were 0.2 eV too low on average and up to 0.7 (37 faces of 16 crystals), and five elements' mean surface energies within 21% of measurement; compounds' are untested."}, "notes": ["The surface stress is rough: in our test on one face of a metal, it went from 0.8 to 1.9 N/m with the mesh and the thickness.", "The cut breaks 24.7 Ti–Mo (3.01 Å), 24.7 Ti–Ti (3.01 Å), 22.2 Ti–N (2.13 Å) and 7.4 Mo–N (2.13 Å) bonds per nm², for the two new faces together.", "The slab's two sides differ, so its energy and stress are their means, and any pair of numbers is in the order of the terminations.", "The slab is bare and stoichiometric. A learned potential (PET-OMat) chose its cut and starting positions, from which r²SCAN relaxed it, with its middle held. A reconstruction may have been missed, and no other thickness was tried."], "caution": "Some of these results are doubtful; see the notes after them.", "values": {"mean_surface_energy_J_per_m2": 1.98, "work_function_eV": [3.36, 3.04], "mean_tensile_surface_stress_averaged_over_directions_N_per_m": 1.8, "outer_atoms_move_out_from_slab_middle_A": [{"Ti": -0.23, "N": -0.02, "Mo": -0.26}, {"Ti": -0.21, "N": {"least": -0.09, "greatest": 0.03}}]}, "structure": {"cell": {"a": 4.254}, "sites": [["Ti", "3c", 0, 0.5, 0.5], ["Mo", "1a", 0, 0, 0], ["N", "1b", 0.5, 0.5, 0.5], ["N", "3d", 0.5, 0, 0]], "relaxed_in": "r²SCAN", "starting_structure": "an ordered model of a disordered alloy, made by putting other elements into a structure from the Materials Project or the Crystallography Open Database and relaxing it with the learned potential PET-OMat", "slab": {"atoms": 48, "thickness_A": 11.4, "surface_cell": {"a": 4.25, "b": 9.51, "gamma": 90.0}}}, "ground_state": {"method": "r²SCAN", "program": "dft", "energy_above_hull_meV_per_atom": 95, "magnetic_order": "none"}, "notes_on_the_results": {"notes": ["Relaxed in a learned potential, the crystal itself gains a little by distorting, which may have lowered this surface energy by up to 0.16 J/m².", "Another cut of this face gives 2.07 J/m², as the mean of its two sides."]}, "run_times": {"this_property": ["The learned potential PET-OMat, first guess at the structure, which DFT may not use (8 atoms): 8 s on 4 vCPUs (AMD EPYC).", "The learned potential PET-OMat, screening and relaxations of candidate slabs, 4 runs (at most 112 atoms): from 24 s (1 face) to 44 s (7 faces) on 16 vCPUs (Intel Xeon), summing to 2.2 min.", "r²SCAN relaxation in a fixed cell, 5 runs (cell with vacuum): from 46 s (32 atoms, 54 k-points, 6 steps) to 1.9 min (64 atoms, 27 k-points, 7 steps) on 16 vCPUs (AMD EPYC), summing to 7.0 min.", "r²SCAN single point, 5 runs (cell with vacuum): from 45 s (32 atoms, 117 k-points) to 1.9 min (64 atoms, 65 k-points) on 16 vCPUs, summing to 6.9 min.", "r²SCAN single point, 3 runs (8 atoms): from 30 s (2,574 k-points) to 32 s (2,730 k-points) on 4 vCPUs (AMD EPYC), summing to 93 s.", "Together these used 4.4 vCPU-hours.", "These runs were for 5 cuts of its faces together."]}}